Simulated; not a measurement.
{"material": "Mo(110) on HfO₂(110) (polar orthorhombic hafnia structure)", "family": "metal films on oxides and halides", "design": {"metal": "Mo(110)", "substrate": "o-HfO2(110)"}, "interface": "Mo(110) on HfO₂(110) (polar orthorhombic hafnia structure)", "metal_structure": "bcc", "model": "A clean film on a clean face, at 0 K. It is strained to a common cell with at least six of its atoms to a layer, and never to a smaller one or a multiple of that, even where the two lattices match, so it usually meets the face at many different sites. The work of adhesion is the work to part them, or twice the metal's surface energy if that is less. The contact angle follows from it by the Young–Dupré equation.", "method": "r²SCAN+rVV10 with PAW at 450 eV, in the DFT code. The learned potential PET-MAD searched for the face's reconstruction and the film's placing, and DFT relaxed the lowest that it found, with the ceramic's lower half held and the film's outer layers rigid. There is no dipole correction. Each material's crystal and surface energy, and an insulator's band edges, were calculated once beforehand, and aren't among this design's timed runs.", "check_against_measurements": {"summary": "The work of adhesion was compared with published wetting, mostly read at second hand (Harding 1970, Ogino 1973, Li 1992, Gladkikh 2015, and others). Nearly all is of liquid drops, whose works were divided by 0.78, the median ratio of the liquids' measured tensions to the calculated surface energies. On 46 pairs, changes were 0.73 J/m² off, against 0.84 for predicting none, but changes of substrate alone were no better than predicting none, and Fe, Co and Ni on silica came out about 1 J/m² too low. So the least change is supported only for a change of metal. A single contact angle, fitted to all pairs, does better, at 0.60. Pairs that reacted in the laboratory were left out, though some are allowed here, such as Ti on MgO. The angle was not scored, and the height and the barrier are unchecked. Three pairs that were found later, on Y₂O₃ and BaTiO₃, were missed by 0.4 to 0.6 J/m², and leave those figures nearly as they are. Only 16 of the listed crystals were compared, so the rest are unchecked, as are films of Sb, Bi and compounds.", "properties": {"work of adhesion": {"bar": "missed, with an error in a change of 0.73 J/m² where at most 0.45 was allowed, and 73% of signs right where 80% were needed", "least_change_taken_as_resolved": "0.8 J/m²"}}, "failed": {"a work of adhesion's change between two substrates": "an error in a change of 0.68 J/m², against a bar of 0.45 and 0.60 for predicting no change"}}, "work_of_adhesion_J_per_m2": 1.98, "work_to_part_J_per_m2": 1.98, "work_to_part_before_sides_relax_J_per_m2": 2.93, "work_to_part_by_PET_MAD_J_per_m2": 1.52, "given_back_as_sides_relax_J_per_m2": {"film": 0.32, "ceramic": 0.63}, "contact_angle_degrees": 114, "metal_surface_energy_J_per_m2": 3.37, "ceramic_surface_energy_mean_of_both_faces_J_per_m2": 2.02, "first_layer_above_highest_ceramic_atom_angstrom": 1.76, "first_layer_to_nearest_ceramic_atom": {"Mo–O": {"least_angstrom": 2.03, "mean_angstrom": 2.55, "film_atoms": 11, "film_atoms_near_the_least": 5, "near_means_within_angstrom": 0.35}, "Mo–Hf": {"least_angstrom": 2.79, "mean_angstrom": 3.11, "film_atoms": 11, "film_atoms_near_the_least": 7, "near_means_within_angstrom": 0.35}}, "in_the_top_angstrom_of_a_cell_of_the_bare_face": "4 O and 2 Hf", "area_angstrom2": 73.1, "film_principal_strains": [-0.0168, -0.0322], "angle_as_laid_between_film_shortest_in_plane_bond_and_face_shortest_repeat_degrees": 29.9, "k_mesh": [5, 2, 1], "electron_barrier_with_HSE06_edges_eV": 2.15, "ceramic_HSE06_gap_on_its_mesh_eV": 6.14, "barrier_range_over_the_middle_atoms_eV": 0.74, "barrier_definition": "The bulk's HSE06 conduction edge, lined up on the electrostatic potential at the slab's middle atoms, less the slab's r²SCAN+rVV10 Fermi level. The range is the span of those atoms' line-ups. That span is between single sites of a thin, relaxed slab, and isn't the mean's error. In 173 test designs the innermost atoms alone moved the mean by at most about 0.25 eV.", "bulk_HSE06_and_r2SCAN_edges_seconds_on_16_CPUs": 103, "crystals": ["HfO₂ is indexed in Pca21, with a = 5.230 Å, b = 5.018 Å, c = 5.045 Å, as DFT relaxed it. It started from the Materials Project's entry mp-685097, which PET-MAD relaxed first."], "structure_relaxed_by_PET_MAD": {"cell_angstrom": [[0.0, 5.045, 0.0], [-14.496, 0.0, 0.0], [0.0, 0.0, 29.344]], "elements": ["O", "O", "O", "O", "O", "O", "Hf", "Hf", "Hf", "Hf", "O", "O", "O", "O", "Hf", "Hf", "Hf", "Hf", "O", "O", "O", "O", "O", "O", "O", "O", "O", "O", "O", "O", "Hf", "Hf", "Hf", "Hf", "O", "O", "O", "O", "Hf", "Hf", "Hf", "Hf", "O", "O", "O", "O", "O", "O", "O", "O", "O", "O", "O", "O", "Hf", "Hf", "Hf", "Hf", "O", "O", "O", "O", "Hf", "Hf", "Hf", "Hf", "O", "O", "O", "O", "O", "O", "Mo", "Mo", "Mo", "Mo", "Mo", "Mo", "Mo", "Mo", "Mo", "Mo", "Mo", "Mo", "Mo", "Mo", "Mo", "Mo", "Mo", "Mo", "Mo", "Mo", "Mo", "Mo", "Mo", "Mo", "Mo", "Mo", "Mo", "Mo", "Mo", "Mo", "Mo", "Mo", "Mo", "Mo", "Mo", "Mo", "Mo", "Mo", "Mo", "Mo", "Mo", "Mo", "Mo", "Mo"], "positions_angstrom": [[-2.454, 1.201, 5.5], [-9.702, 1.201, 5.5], [-6.848, 3.395, 5.515], [-14.096, 3.395, 5.515], [-2.361, 3.814, 5.672], [-9.609, 3.814, 5.672], [-4.039, 0.007, 5.947], [-11.287, 0.007, 5.947], [-0.706, 4.972, 5.973], [-7.954, 4.972, 5.973], [-5.944, 0.827, 6.04], [-13.192, 0.827, 6.04], [-4.441, 3.233, 6.796], [-11.689, 3.233, 6.796], [-2.484, 2.509, 7.228], [-9.733, 2.509, 7.228], [-6.286, 2.542, 7.247], [-13.534, 2.542, 7.247], [-0.796, 1.267, 7.596], [-8.044, 1.267, 7.596], [-3.631, 0.718, 7.706], [-10.879, 0.718, 7.706], [-0.757, 3.81, 7.702], [-8.005, 3.81, 7.702], [-5.897, 1.255, 9.059], [-13.146, 1.255, 9.059], [-3.083, 3.217, 9.101], [-10.331, 3.217, 9.101], [-5.81, 3.787, 9.154], [-13.059, 3.787, 9.154], [-0.362, 0.016, 9.394], [-7.61, 0.016, 9.394], [-4.152, 5.023, 9.566], [-11.4, 5.023, 9.566], [-2.184, 0.693, 9.977], [-9.432, 0.693, 9.977], [-0.684, 3.226, 10.429], [-7.916, 3.264, 10.499], [-5.962, 2.528, 10.849], [-13.241, 2.506, 10.835], [-2.488, 2.522, 10.986], [-9.742, 2.493, 10.999], [-4.319, 1.254, 11.262], [-11.582, 1.234, 11.235], [-7.048, 0.742, 11.301], [-14.304, 0.726, 11.302], [-4.237, 3.776, 11.361], [-11.443, 3.743, 11.304], [-2.131, 1.283, 12.721], [-9.439, 1.183, 12.684], [-6.546, 3.197, 12.812], [-13.801, 3.267, 12.717], [-2.061, 3.81, 12.779], [-9.246, 3.704, 12.87], [-3.789, 0.002, 13.062], [-11.116, -0.087, 12.978], [-0.353, 5.051, 13.143], [-7.616, 4.971, 13.016], [-5.632, 0.612, 13.652], [-12.882, 0.654, 13.652], [-4.147, 3.301, 14.331], [-11.406, 3.092, 13.976], [-2.156, 2.529, 14.478], [-9.561, 2.344, 14.515], [-5.976, 2.362, 14.601], [-13.273, 2.507, 14.551], [-0.47, 1.321, 14.791], [-7.818, 1.117, 14.694], [-3.157, 0.771, 14.97], [-10.459, 0.474, 14.894], [-0.51, 3.82, 14.969], [-7.819, 3.543, 15.411], [-11.846, 7.353, 17.228], [-10.594, 5.106, 16.832], [-9.226, 7.909, 17.233], [-14.607, 6.627, 17.079], [-13.127, 4.471, 17.124], [-17.262, 6.125, 16.999], [-15.833, 3.902, 17.048], [-19.857, 5.773, 17.181], [-18.5, 8.473, 17.081], [-22.282, 5.433, 16.7], [-21.117, 8.125, 17.235], [-11.23, 8.612, 19.369], [-9.868, 6.292, 19.283], [-8.614, 4.049, 19.358], [-13.886, 8.119, 19.325], [-12.53, 5.831, 19.302], [-16.494, 7.646, 19.309], [-15.198, 5.362, 19.282], [-19.1, 7.195, 19.328], [-17.804, 4.885, 19.298], [-21.766, 6.751, 19.344], [-20.461, 4.466, 19.348], [-11.884, 7.21, 21.621], [-10.566, 4.917, 21.621], [-9.248, 7.668, 21.621], [-14.519, 6.751, 21.621], [-13.202, 4.458, 21.621], [-17.155, 6.293, 21.621], [-15.837, 4.0, 21.621], [-19.791, 5.834, 21.621], [-18.473, 8.586, 21.621], [-22.427, 5.375, 21.621], [-21.109, 8.127, 21.621], [-11.225, 8.586, 23.844], [-9.907, 6.293, 23.844], [-8.589, 4.0, 23.844], [-13.86, 8.127, 23.844], [-12.543, 5.834, 23.844], [-16.496, 7.668, 23.844], [-15.178, 5.375, 23.844], [-19.132, 7.21, 23.844], [-17.814, 4.917, 23.844], [-21.768, 6.751, 23.844], [-20.45, 4.458, 23.844]]}, "structure_relaxed_by_DFT": {"cell_angstrom": [[0.0, 5.045, 0.0], [-14.496, 0.0, 0.0], [0.0, 0.0, 29.344]], "elements": ["O", "O", "O", "O", "O", "O", "Hf", "Hf", "Hf", "Hf", "O", "O", "O", "O", "Hf", "Hf", "Hf", "Hf", "O", "O", "O", "O", "O", "O", "O", "O", "O", "O", "O", "O", "Hf", "Hf", "Hf", "Hf", "O", "O", "O", "O", "Hf", "Hf", "Hf", "Hf", "O", "O", "O", "O", "O", "O", "O", "O", "O", "O", "O", "O", "Hf", "Hf", "Hf", "Hf", "O", "O", "O", "O", "Hf", "Hf", "Hf", "Hf", "O", "O", "O", "O", "O", "O", "Mo", "Mo", "Mo", "Mo", "Mo", "Mo", "Mo", "Mo", "Mo", "Mo", "Mo", "Mo", "Mo", "Mo", "Mo", "Mo", "Mo", "Mo", "Mo", "Mo", "Mo", "Mo", "Mo", "Mo", "Mo", "Mo", "Mo", "Mo", "Mo", "Mo", "Mo", "Mo", "Mo", "Mo", "Mo", "Mo", "Mo", "Mo", "Mo", "Mo", "Mo", "Mo", "Mo", "Mo"], "positions_angstrom": [[-2.454, 1.201, 5.5], [-9.702, 1.201, 5.5], [-6.848, 3.395, 5.515], [-14.096, 3.395, 5.515], [-2.361, 3.814, 5.672], [-9.609, 3.814, 5.672], [-4.039, 0.007, 5.947], [-11.287, 0.007, 5.947], [-0.706, 4.972, 5.973], [-7.954, 4.972, 5.973], [-5.944, 0.827, 6.04], [-13.192, 0.827, 6.04], [-4.441, 3.233, 6.796], [-11.689, 3.233, 6.796], [-2.484, 2.509, 7.228], [-9.733, 2.509, 7.228], [-6.286, 2.542, 7.247], [-13.534, 2.542, 7.247], [-0.796, 1.267, 7.596], [-8.044, 1.267, 7.596], [-3.631, 0.718, 7.706], [-10.879, 0.718, 7.706], [-0.757, 3.81, 7.702], [-8.005, 3.81, 7.702], [-5.897, 1.255, 9.059], [-13.146, 1.255, 9.059], [-3.083, 3.217, 9.101], [-10.331, 3.217, 9.101], [-5.81, 3.787, 9.154], [-13.059, 3.787, 9.154], [-0.362, 0.016, 9.394], [-7.61, 0.016, 9.394], [-4.152, 5.023, 9.566], [-11.4, 5.023, 9.566], [-2.184, 0.693, 9.977], [-9.432, 0.693, 9.977], [-0.682, 3.205, 10.387], [-7.921, 3.232, 10.445], [-5.969, 2.527, 10.86], [-13.238, 2.51, 10.844], [-2.488, 2.534, 10.995], [-9.739, 2.495, 11.019], [-4.318, 1.263, 11.241], [-11.582, 1.24, 11.224], [-7.027, 0.706, 11.292], [-14.286, 0.711, 11.283], [-4.234, 3.783, 11.338], [-11.438, 3.75, 11.292], [-2.118, 1.297, 12.686], [-9.42, 1.168, 12.653], [-6.55, 3.18, 12.769], [-13.795, 3.276, 12.685], [-2.033, 3.823, 12.738], [-9.228, 3.693, 12.842], [-3.787, 0.007, 13.054], [-11.102, -0.095, 12.991], [-0.354, 5.064, 13.144], [-7.609, 4.961, 13.038], [-5.622, 0.6, 13.65], [-12.87, 0.634, 13.647], [-4.134, 3.265, 14.191], [-11.386, 3.046, 13.926], [-2.154, 2.547, 14.448], [-9.528, 2.335, 14.508], [-5.968, 2.377, 14.586], [-13.256, 2.508, 14.523], [-0.462, 1.348, 14.742], [-7.814, 1.128, 14.67], [-3.111, 0.759, 14.916], [-10.429, 0.459, 14.865], [-0.508, 3.831, 14.93], [-7.747, 3.567, 15.306], [-11.861, 7.336, 17.152], [-10.579, 5.079, 16.841], [-9.226, 7.905, 17.231], [-14.588, 6.656, 17.084], [-13.142, 4.469, 17.146], [-17.251, 6.134, 16.979], [-15.813, 3.938, 17.05], [-19.851, 5.778, 17.181], [-18.471, 8.466, 17.11], [-22.274, 5.468, 16.716], [-21.1, 8.171, 17.203], [-11.219, 8.605, 19.341], [-9.871, 6.307, 19.261], [-8.59, 4.064, 19.347], [-13.873, 8.134, 19.313], [-12.526, 5.838, 19.308], [-16.49, 7.64, 19.323], [-15.199, 5.373, 19.299], [-19.105, 7.191, 19.326], [-17.798, 4.871, 19.306], [-21.775, 6.767, 19.33], [-20.468, 4.469, 19.35], [-11.882, 7.208, 21.588], [-10.565, 4.915, 21.588], [-9.247, 7.667, 21.588], [-14.518, 6.749, 21.588], [-13.2, 4.456, 21.588], [-17.154, 6.291, 21.588], [-15.836, 3.998, 21.588], [-19.79, 5.832, 21.588], [-18.472, 8.584, 21.588], [-22.425, 5.374, 21.588], [-21.108, 8.125, 21.588], [-11.224, 8.584, 23.811], [-9.906, 6.291, 23.811], [-8.588, 3.998, 23.811], [-13.859, 8.125, 23.811], [-12.541, 5.832, 23.811], [-16.495, 7.667, 23.811], [-15.177, 5.374, 23.811], [-19.131, 7.208, 23.811], [-17.813, 4.915, 23.811], [-21.766, 6.749, 23.811], [-20.449, 4.456, 23.811]]}, "notes_on_the_results": {"warnings": ["The ceramic's top, from which the height is taken, is at its highest O, and 0.42 Å above the bare face's. Of the atoms in its outer 1 Å, 1 of 8 O has risen by 0.42 Å, 2 of 4 Hf have risen by 0.10 to 0.15 Å and 2 of 8 O have sunk by 0.15 to 0.42 Å. The rest have kept their heights within 0.1 Å."]}, "run_times": ["search of a film's placings with PET-MAD (116 atoms): 122 s on 16 vCPUs (AMD EPYC).", "r²SCAN+rVV10 relaxation of a slab, 5 runs (44 to 116 atoms): 65 to 730 s each on 16 vCPUs (AMD EPYC, Intel Xeon).", "r²SCAN+rVV10 levels of a slab (116 atoms): 146 s on 16 vCPUs (AMD EPYC)."]}